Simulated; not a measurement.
{"series": "H2O* + F* → HF* + OH* on Rh(111)", "what_changes": "the layer that covers the face", "about": "These values are gathered from the members' own records, and the series may have further members that aren't given here. A pair of members is compared in the methods that have both. The methods disagree on it if two put it in opposite orders, each by more than any stated margin, and it's otherwise too close to tell if one is within that margin. Signs are counted likewise. A percentage is null where the mean size is within the margin. Agreement between methods doesn't show that they're right.", "quantities": [{"quantity": "the top above the reactants, in eV", "methods_and_checks": ["Plane-wave PAW DFT. rev-vdW-DF2 made the structures and vibrations, from starts that learned potentials proposed, and r²SCAN+rVV10, optB88-vdW and RPBE are single points on those structures. optB88-vdW is close kin to rev-vdW-DF2, so their agreement shows little. RPBE has no dispersion, so it binds large fragments too weakly, to the slab and to each other. A star marks what is adsorbed. Energies are electronic, with no zero-point energy unless they say so. PET-MAD ran with D3 dispersion. A covered cell keeps its whole layer, and no barrier to getting through that is counted. Against 15 barriers of small molecules on Ru, Rh, Ir and NiAl, derived from measurements (three are those of functionals that match molecular beams, one of them RPBE), the mean absolute error was 0.41 eV (46% of the mean size) in rev-vdW-DF2, 0.50 (55%) in r²SCAN+rVV10, 0.35 (39%) in optB88-vdW and 0.16 (18%) in RPBE. On average rev-vdW-DF2 put the 7 from the gas 0.56 eV (77%) too low, the 5 splittings on the surface 0.29 eV (31%) too low and the 3 recombinations 0.28 eV (22%) too high. In rev-vdW-DF2, 29 differences between them of over 0.2 eV (0.87 on average) were 58% off, and 86% had the right sign. So rev-vdW-DF2 missed our pass mark (0.2 eV and 25%, with differences under 50% off and 85% right in sign). RPBE met it. Trends between faces are barely tested. No measured case had a halogen, a precursor or a large ligand, or was on Mo or a silicide. That check is of clean faces. Among spectators only two values were checked, water's binding among O on Ru and CO's barrier to burning among O on Rh (with 0.44 of a layer, against the measured 0.5), and the mean absolute error was 0.18 eV (20% of the mean size) in rev-vdW-DF2, 0.33 (37%) in r²SCAN+rVV10, 0.18 (21%) in optB88-vdW and 0.27 (30%) in RPBE. These are too few for a pass."], "members": [{"member": "none", "rev-vdW-DF2": 0.19, "r²SCAN+rVV10": 0.27, "optB88-vdW": 0.21, "RPBE": 0.16}, {"member": "F*, 12 in the cell, or 11.9 a nm²", "note": "Its own record lists doubts.", "rev-vdW-DF2": 0.86, "r²SCAN+rVV10": 0.97, "optB88-vdW": 0.85, "RPBE": 0.74}], "agreement": {"margin": 0.05, "all methods but RPBE": {"on_each_member's_sign": {"agree": 2, "disagree": 0}, "on_each_pair's_order": {"agree": 1, "disagree": 0}}, "all methods": {"on_each_member's_sign": {"agree": 2, "disagree": 0}, "on_each_pair's_order": {"agree": 1, "disagree": 0}}, "r²SCAN+rVV10 against rev-vdW-DF2": {"on_each_member's_sign": {"agree": 2, "disagree": 0}, "on_each_pair's_order": {"agree": 1, "disagree": 0}, "mean_difference": 0.095, "mean_absolute_difference_as_percent_of_the_mean_size": 18.1, "mean_absolute_difference_in_changes_between_members_as_percent_of_their_mean_size": 4.5}, "optB88-vdW against rev-vdW-DF2": {"on_each_member's_sign": {"agree": 2, "disagree": 0}, "on_each_pair's_order": {"agree": 1, "disagree": 0}, "mean_difference": 0.005, "mean_absolute_difference_as_percent_of_the_mean_size": 2.9, "mean_absolute_difference_in_changes_between_members_as_percent_of_their_mean_size": 4.5}, "RPBE against rev-vdW-DF2": {"on_each_member's_sign": {"agree": 2, "disagree": 0}, "on_each_pair's_order": {"agree": 1, "disagree": 0}, "mean_difference": -0.075, "mean_absolute_difference_as_percent_of_the_mean_size": 14.3, "mean_absolute_difference_in_changes_between_members_as_percent_of_their_mean_size": 13.4}}}]}